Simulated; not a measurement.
{"formula": "Fe5NiPt6", "space_group": "Cmmm", "property": "Bader charges", "method": {"name": "r²SCAN, with Bader's analysis of the density", "program": "our DFT code", "known_error": "In our tests on over 100 crystals, our DFT code's and VASP's mean charges of an element differed by 0.01 e in the median, and by about 0.3 e at most, in perchlorates, where our DFT code's match a calculation with all the electrons."}, "notes": ["Sites are numbered by element in the order of the structure's list, and are given only where an element's atoms differ by 0.05 e or more.", "A Bader charge is not an oxidation state: in a salt it's usually smaller, and in an alloy it also counts how the atoms share the space.", "Our own script averages the atoms' charges, and gives any maximum of the density on a bond between two like atoms of a non-metal or metalloid to those atoms.", "Electrons between the atoms, as in an electride, count as an atom's unless the density has a maximum there.", "The values leave out spin–orbit coupling.", "The remaining notes are on the crystal's structure and ground state.", "r²SCAN puts the magnetic metals Cr, Fe and Co too low in energy beside many of their compounds, so one that has been made can seem unstable, most of all where that element is among its competing phases.", "r²SCAN can give a metal moments that are too large, or that the real one lacks, and can choose the wrong order."], "structure": {"cell": {"a": 3.876, "b": 11.632, "c": 7.356}, "sites": [["Fe", "2a", 0, 0, 0], ["Fe", "4i", 0, 0.3273, 0], ["Fe", "4j", 0, 0.3417, 0.5], ["Ni", "2d", 0, 0, 0.5], ["Pt", "4l", 0, 0.5, 0.2464], ["Pt", "8n", 0, 0.1664, 0.2579]], "relaxed_in": "r²SCAN", "starting_structure": "a calculated one from the Alexandria database"}, "values": {"mean_charges_e": {"Fe": 0.83, "Ni": 0.27, "Pt": -0.73}, "charges_of_unlike_sites_e": {"Fe1": 0.82, "Fe2": 0.76, "Fe3": 0.9}, "mean_basin_volumes_Å3": {"Fe": 9.9, "Ni": 10.4, "Pt": 17.6}}, "ground_state": {"method": "r²SCAN", "program": "our DFT code", "energy_above_hull_meV_per_atom": 1, "magnetic_order": "ferromagnetic"}, "run_times": {"this_property": ["Our DFT code, r²SCAN single point with Bader charges (12 atoms, 540 k-points, spin-polarised): 50 s on 16 vCPUs (AMD EPYC)."]}}